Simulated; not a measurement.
{"formula": "CaTiO3", "space_group": "Pm-3m", "property": "relaxed structure and ground state", "method": {"name": "optB88-vdW", "program": "VASP 6.6.1", "in_general": "The crystal is relaxed with density functional theory in VASP, a plane-wave PAW code, using optB88-vdW, a nonlocal van der Waals functional, with spin. DFT starts from a learned potential's guess (PET-MAD or PET-OMat) where that lies near the starting structure, and from the starting structure too where the guess goes far. A few collinear magnetic orders are tried wherever a moment survives, and the relaxation keeps the starting symmetry unless such an order lowers it. All this is at 0 K, for perfectly ordered crystals, without zero-point energy, spin–orbit coupling or a Hubbard U. VASP gives the energies, forces and stresses, and our own optimiser moves the atoms and the cell, with the stress corrected for the finite cutoff."}, "values": {"volume_Å3_per_atom": 11.56, "density_g_per_cm3": 3.91, "formation_energy_eV_per_atom": -3.405, "band_gap_eV": 1.91, "least_direct_gap_eV": 2.37, "magnetic_order": "none"}, "structure": {"cell": {"a": 3.866}, "sites": [["Ca", "1a", 0, 0, 0], ["Ti", "1b", 0.5, 0.5, 0.5], ["O", "3c", 0, 0.5, 0.5]], "relaxed_in": "optB88-vdW", "starting_structure": "a calculated one from the Materials Project", "before_relaxation": {"space_group": "Pm-3m", "cell": {"a": 3.889}, "sites": [["Ca", "1a", 0, 0, 0], ["Ti", "1b", 0.5, 0.5, 0.5], ["O", "3c", 0, 0.5, 0.5]]}}, "notes_on_the_results": {"notes": ["Relaxed CaTiO₃: space group Pm-3m, 5 atoms in the primitive cell, 11.56 Å³ per atom, 3.91 g/cm³", "Neighbours: Ca has 12 O at 2.73 Å [CaO₁₂ cuboctahedron]. Ti has 6 O at 1.93 Å [TiO₆ octahedron]. O has 2 Ti at 1.93 Å (180° apart) and 4 Ca at 2.73 Å. The shortest Ca–Ti distance is 3.35 Å, Ca–Ca 3.87 Å and Ti–Ti 3.87 Å.", "Formation energy: −3.405 eV per atom, from fcc Ca (space group Fm-3m), hcp Ti (space group P6_3/mmc) and O₂ molecules.", "Magnetism: no moments survive from a start with parallel spins.", "Band gap (optB88-vdW): 1.91 eV, indirect, from R to Γ. The least direct gap is 2.37 eV, at Γ."], "on_the_method": {"caveats": ["At room temperature the crystal is orthorhombic, so a measurement may be of that form and not of this one."]}}, "run_times": {"this_calculation": ["VASP, optB88-vdW single point, 2 runs (5 atoms): 15 s (5×5×5 k-mesh, spin-polarised, light settings) and 26 s (500 k-points) on 16 vCPUs.", "The learned potential PET-OMat, finite-difference Hessian to precondition DFT's relaxation (5 atoms): 9 s on 4 vCPUs (AMD EPYC).", "VASP, optB88-vdW relaxation (5 atoms, 5×5×5 k-mesh, 3 steps): 24 s on 16 vCPUs (Intel Xeon).", "VASP, optB88-vdW single point with band energies (5 atoms, 256 k-points, bands at 49 k-points): 45 s on 16 vCPUs (AMD EPYC).", "Together these used 30 vCPU-minutes."]}}